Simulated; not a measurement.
{"formula": "FeSb2O4", "space_group": "P4_2/mbc", "property": "a calculation that gave no result", "of": "the optical frequencies, with the atoms that move in each", "method": {"name": "lattice dynamics at Γ, starting from the crystal as relaxed in MS2", "program": "VASP 6.6.1", "in_general": "The harmonic frequencies at the zone centre of the primitive cell are calculated in the ground state's own method and magnetic order, for a metal or an insulator. They leave out the longitudinal shift, anharmonicity and the rest of the zone, so they can't show that a crystal is stable. Against 15 or more crystals' measurements, r²SCAN's and HSE06's highest frequency was typically 2 or 3% off, more if soft. Our DFT code gives the force constants, or VASP the forces on displaced atoms, from which our own scripts take them. The scripts impose the crystal's symmetry and the acoustic sum rule, and find the modes."}, "notes": ["Its times may leave out other runs that it had begun."], "structure": {"cell": {"a": 8.125, "c": 5.879}, "sites": [["Fe", "4d", 0, 0.5, 0.25], ["Sb", "8h", 0.1571, 0.156, 0], ["O", "8g", 0.1709, 0.6709, 0.25], ["O", "8h", 0.1283, 0.3996, 0]], "relaxed_in": "MS2", "starting_structure": "a measured one from the Crystallography Open Database"}, "notes_on_the_results": {"notes": ["It was stopped before it finished."]}, "run_times": {"this_calculation": ["VASP, MS2 forces in one displaced cell for Γ phonons, 9 runs (28 atoms, 216 k-points): 58 min to 3.8 h each on 16 vCPUs, summing to 20 h.", "VASP, MS2 forces in one displaced cell for Γ phonons, unfinished (28 atoms, 216 k-points): 4.0 h on 16 vCPUs (AMD EPYC).", "Together these used 388 vCPU-hours."]}}